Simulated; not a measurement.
{"formula": "MnAl12", "space_group": "Im-3", "property": "surface energy and work function", "of": {"face": "(3 1 0)", "termination": "Al, with 2 Al at 0.16 Å beneath it as cut"}, "method": {"name": "r²SCAN on a slab", "program": "dft", "known_error": "In our r²SCAN tests on four faces of Fe and Ni, work functions were 0.25 to 1.0 eV too low, and Fe's mean surface energy matched measurement; other magnets' are untested."}, "notes": ["The slab was started in the crystal's magnetic order, and no other was tried at the face.", "The surface stress is rough: in our test on one face of a metal, it went from 0.8 to 1.9 N/m with the mesh and the thickness.", "The moments are sizes, for each element's outermost atoms, however deep those lie. Each is within a sphere whose radius is about 0.4 of its atom's shortest bond, so a change in that bond at the face changes the value by that alone.", "The cut breaks 36.4 Al–Al (2.76 to 2.92 Å) and 6.8 Mn–Al (2.66 Å) bonds per nm², for the two new faces together.", "The slab is bare and stoichiometric. A learned potential (PET-OMat) chose its cut and starting positions, from which r²SCAN relaxed it. A reconstruction may have been missed, and no other thickness was tried.", "The remaining notes are on the crystal's structure and ground state.", "r²SCAN can give a metal moments that are too large, or that the real one lacks, and can choose the wrong order."], "values": {"surface_energy_J_per_m2": 1.16, "work_function_eV": 4.17, "tensile_surface_stress_averaged_over_directions_N_per_m": 1.1, "outer_atoms_move_out_from_slab_middle_A": {"Al": -0.12}, "moment_within_spheres_of_topmost_atoms_μB": {"Mn": 3.11}, "their_moment_within_spheres_in_the_crystal_μB": {"Mn": 2.09}}, "structure": {"cell": {"a": 7.457}, "sites": [["Mn", "2a", 0, 0, 0], ["Al", "24g", 0, 0.1868, 0.3042]], "relaxed_in": "r²SCAN", "starting_structure": "a calculated one from the Materials Project", "slab": {"atoms": 130, "thickness_A": 11.8, "surface_cell": {"a": 7.46, "b": 23.58, "gamma": 90.0}}}, "ground_state": {"method": "r²SCAN", "program": "dft", "energy_above_hull_meV_per_atom": 3, "magnetic_order": "antiferromagnetic"}, "run_times": {"this_property": ["The learned potential PET-OMat, first guess at the structure, which DFT may not use (26 atoms): 10 s on 4 vCPUs (AMD EPYC).", "The learned potential PET-OMat, screening and relaxations of candidate slabs, 6 runs: from 10 s (at most 96 atoms) to 3.2 min (at most 200 atoms, 4 faces) on 16 vCPUs (AMD EPYC), summing to 8.0 min.", "r²SCAN relaxation in a fixed cell, 3 runs (spin-polarised, cell with vacuum, 4 steps): from 2.3 min (52 atoms, 20 k-points) to 13 min (130 atoms, 10 k-points) on 16 vCPUs (AMD EPYC), summing to 22 min.", "r²SCAN single point (130 atoms, 24 k-points, spin-polarised, cell with vacuum): 6.5 min on 32 vCPUs (AMD EPYC).", "r²SCAN single point, 5 runs (spin-polarised): from 51 s (26 atoms, 624 k-points) to 5.0 min (52 atoms, 48 k-points, cell with vacuum) on 16 vCPUs, summing to 12 min.", "Together these used 15 vCPU-hours.", "These runs were for 3 cuts of its faces together."]}}